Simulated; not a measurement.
{"step": "Pt(MeCp)* + H* → Pt* + MeCpH*", "abbreviations": {"MeCpH": "1-methylcyclopentadiene, C6H8", "MeCp": "methylcyclopentadienyl, C6H7"}, "face": "Pt(111)", "about": "Part of a network of reactions for the thermal atomic layer deposition of Pt on itself. The slab was cut from the crystal at rev-vdW-DF2's lattice (a = 3.954 Å), and is 6.8 Å thick, with its lowest 50% of atoms held. In rev-vdW-DF2's tests of this slab with Cl, CO and an adatom, a finer k-mesh than the energies' moved an energy of adsorption by up to 0.02 eV (1.5%), a wider cell (where the site was the same) by 0.03 eV (1.7%), and more held layers by 0.04 eV (2.7%), where the percentages are of those energies' mean size.", "method": "Plane-wave PAW DFT in our DFT code. rev-vdW-DF2 made the structures and vibrations, from starts that learned potentials proposed, and r²SCAN+rVV10, optB88-vdW and RPBE are single points on those structures. optB88-vdW is close kin to rev-vdW-DF2, so their agreement shows little, and RPBE has no dispersion, so it binds large fragments too weakly. A star marks what is adsorbed. Each fragment is alone in its cell on a clean face, where a film that grows is crowded and rough. Energies are electronic, with no zero-point energy unless they say so. The slab is Pt76, with its lowest 38 atoms held, in a cell of 1.29 nm² by 25 Å, with a dipole correction. Its k-mesh is 2×2 shifted for structures and 3×3 shifted for energies, which are extrapolated from a Gaussian smearing of 0.2 eV. Each energy had a search for lower electronic states. rev-vdW-DF2's also tested for a magnet, and the other methods have spin only where it found one. Wavenumbers are with the slab held still, so by the reduced mass the stretch of a bond to one of its atoms is too low, by up to about half where that atom is much the lighter. Reactants and products are each at their lowest found, and apart, from runs that aren't among those timed here. Atoms count as bonded within 1.22 times the sum of their covalent radii plus 0.1 Å, and hollows of different stacking aren't told apart.", "search": "The learned potential PET-MAD began 32 scans, and refined the lowest, which it also tried at 24 other places. Another learned potential climbed from 32 copies of the lowest tops. DFT tried 4 of the lowest paths, and a lower one may exist. Moves between sites and conformers are taken to be faster than the step. One calculator jumped between all these structures, which is the likely cause of any warning on its trajectory's energy.", "known_errors": ["Against 15 barriers of small molecules on Ru, Rh, Ir and NiAl, derived from measurements (three are those of functionals that match molecular beams, one of them RPBE), the mean absolute error was 0.41 eV (46% of the mean size) in rev-vdW-DF2, 0.50 (55%) in r²SCAN+rVV10, 0.35 (39%) in optB88-vdW and 0.16 (18%) in RPBE. On average rev-vdW-DF2 put the 7 from the gas 0.56 eV (77%) too low, the 5 splittings on the surface 0.29 eV (31%) too low and the 3 recombinations 0.28 eV (22%) too high. In rev-vdW-DF2, 29 differences between them of over 0.2 eV (0.87 on average) were 58% off, and 86% had the right sign. So rev-vdW-DF2 missed our pass mark (0.2 eV and 25%, with differences under 50% off and 85% right in sign). RPBE met it. Trends between faces are barely tested. No measured case had a halogen, a precursor or a large ligand, or was on Mo or a silicide.", "In all 26 whole reactions that were checked against tabulated enthalpies (of metal halides, carbonyls and RuO₄), all four methods put the way from the gaseous precursor to the film too far uphill, by a mean 1.6 to 1.9 eV a molecule (47% to 57% of the mean size). Their spread doesn't show this error, and how it's shared among the steps is unknown.", "A random 162 steps were searched again on PET-MAD alone, about three times as hard and from another seed. In rev-vdW-DF2 its top was over 0.1 eV lower (about 14% of a typical barrier) in 24, and that much higher in 11. Only 10 of the lower ones were converged saddles that lead to the products, and those were at most 0.5 eV lower.", "As a test of the program alone, VASP made r²SCAN+rVV10 single points on the same structures for 1099 steps of smaller fragments without spin. Its barriers differed from our DFT code's by a mean 0.004 eV (0.6% of their mean size), and by at most 0.03."], "outcome": "The top is a saddle that was converged on DFT's forces, with a negative curvature along its mode. DFT relaxations from its two sides gave the structures before and after it. Those could stop at 0.05 eV/Å, so either may be a shelf and no true minimum.", "top_above_the_reactants_eV": {"rev-vdW-DF2": 1.17, "r²SCAN+rVV10": 1.1, "optB88-vdW": 1.24, "RPBE": 1.96, "range": "0.86 eV, 63% of their mean size (0.14 eV without RPBE)"}, "reaction_energy_eV": {"rev-vdW-DF2": 0.32, "r²SCAN+rVV10": 0.22, "optB88-vdW": 0.31, "RPBE": 0.98, "range": "0.76 eV, 166% of their mean size (0.10 eV without RPBE)", "signs": "agree"}, "rates": {"about": "By transition-state theory, at kT/h over the highest in free energy of the top and the two sides, with no tunnelling, diffusion or count of equivalent paths. Where two fragments meet, a constant is per site, and is to be multiplied by both coverages. The adsorbate's atoms vibrate harmonically on a rigid slab, with imaginary modes and those under 50 cm⁻¹ raised to that, which understates the entropy of what is loosely bound.", "°C": [200, 300, 400], "forward": {"rev-vdW-DF2_zero_point_change_to_the_top_eV": 0.02, "rev-vdW-DF2_prefactor_over_the_top_at_300_°C_per_s": "1.2e+11", "log10_rate_constant_per_s": {"rev-vdW-DF2": [-1.6, 0.6, 2.1], "r²SCAN+rVV10": [-0.8, 1.2, 2.7], "optB88-vdW": [-2.3, 0.0, 1.6], "RPBE": [-10.0, -6.3, -3.8], "range": [9.2, 7.5, 6.5], "range_without_RPBE": [1.5, 1.2, 1.1]}}, "backward": {"rev-vdW-DF2_zero_point_change_to_the_top_eV": -0.13, "rev-vdW-DF2_prefactor_over_the_top_at_300_°C_per_s": "3.4e+12", "log10_rate_constant_per_s": {"rev-vdW-DF2": [4.8, 6.2, 7.1], "r²SCAN+rVV10": [4.5, 5.9, 6.9], "optB88-vdW": [3.8, 5.4, 6.5], "RPBE": [3.4, 5.0, 6.2], "range": [1.4, 1.2, 0.9], "range_without_RPBE": [1.0, 0.8, 0.6]}}}, "in_rev-vdW-DF2": {"apart": {"Pt(MeCp)*": "Pt to 3 Pt", "H*": "H to 3 Pt", "Pt*": "Pt to 3 Pt", "MeCpH*": "C to 1 Pt (×4)"}, "along_the_path": {"before": {"eV_against_the_top_on_the_structures_mesh": -0.9, "parting_Pt1–C7_Å": 2.05, "forming_C7–H15_Å": 2.59, "bonded": "Pt to 3 Pt; C to 1 Pt (×4)"}, "top": {"eV_against_the_top_on_the_structures_mesh": 0.0, "parting_Pt1–C7_Å": 2.23, "forming_C7–H15_Å": 1.35, "bonded": "Pt to 3 Pt; C to 1 Pt (×4)"}, "after": {"eV_against_the_top_on_the_structures_mesh": -0.68, "parting_Pt1–C7_Å": 3.21, "forming_C7–H15_Å": 1.12, "bonded": "Pt to 3 Pt; C to 1 Pt (×4)"}}, "at_the_top": {"bonds_to_the_slab_Å": {"Pt1–Pt(s)": [2.54, 2.56, 2.7], "C6–Pt(s)": [2.21], "C9–Pt(s)": [2.11], "C11–Pt(s)": [2.09], "C13–Pt(s)": [2.23]}, "own_bonds_Å": {"C2–C6": 1.5, "Pt1–C7": 2.23, "C6–C7": 1.52, "C7–C9": 1.54, "C9–C11": 1.51, "C6–C13": 1.43, "C11–C13": 1.48, "Pt1–H15": 1.65, "C7–H15": 1.35}, "bader_charge_e": 0.18, "bader_charges_e": {"Pt1": 0.02, "C2": 0.03, "C6": -0.02, "C7": -0.06, "C9": -0.02, "C11": -0.04, "C13": -0.07}, "work_function_eV": {"clean": 5.95, "with_it": 4.68}, "d_band_centre_of_the_bonded_atoms_when_clean_eV": -2.18, "largest_move_of_a_slab_atom_Å": 0.28, "wavenumbers_cm-1": "411i 74 96 127 135 157 200 235 244 316 340 416 451 557 602 629 729 768 844 857 886 900 927 972 991 1000 1009 1116 1176 1186 1198 1223 1264 1356 1365 1416 1429 1959 2847 2906 2975 2982 3011 3030 3031", "structure_Å": "Pt1 0.00 0.00 1.92; C2 -0.53 -3.86 3.10; H3 -0.64 -3.80 4.20; H4 -0.75 -4.89 2.79; H5 0.52 -3.65 2.86; C6 -1.46 -2.88 2.45; C7 -1.42 -1.42 2.89; H8 -1.59 -1.40 3.99; C9 -2.65 -0.78 2.22; H10 -3.05 0.11 2.72; C11 -3.64 -1.92 2.05; H12 -4.56 -1.88 2.66; C13 -2.83 -3.16 2.14; H14 -3.29 -4.14 2.34; H15 -0.10 -1.16 3.09; Pt(s) -2.13 -0.21 0.26; Pt(s) 0.63 -1.49 -0.07; Pt(s) 0.28 1.59 -0.04; Pt(s) -1.64 -3.09 0.25; Pt(s) -4.30 -1.90 0.07"}}, "run_times": ["a search for a fragment's poses with the learned potential PET-MAD (90 atoms): 881 s on 16 vCPUs (Intel Xeon).", "a search for a step's saddles with the learned potential PET-MAD (91 atoms): 2,944 s on 16 vCPUs (AMD EPYC).", "rev-vdW-DF2 search for a saddle and its ends in our DFT code, with the learned potential PET-MAD choosing the steps, 2 runs (91 atoms): 1,373 to 1,986 s each on 16 vCPUs (AMD EPYC).", "rev-vdW-DF2 relaxation of a slab in our DFT code (76 atoms): 85 s on 16 vCPUs (Intel Xeon).", "rev-vdW-DF2 single point on a slab in our DFT code, with a search for lower electronic states, 3 runs (76 to 91 atoms): 26 to 716 s each on 16 vCPUs (AMD EPYC, Intel Xeon).", "r²SCAN+rVV10 single point on a slab in our DFT code, with a search for lower electronic states, 2 runs (76 to 91 atoms): 201 to 370 s each on 16 vCPUs (AMD EPYC).", "optB88-vdW single point on a slab in our DFT code, with a search for lower electronic states, 2 runs (76 to 91 atoms): 106 to 111 s each on 16 vCPUs (AMD EPYC).", "RPBE single point on a slab in our DFT code, with a search for lower electronic states, 2 runs (76 to 91 atoms): 82 to 88 s each on 16 vCPUs (Intel Xeon).", "searches for saddles and their ends with a learned potential, and not DFT (91 atoms): 23 s on one shared H100.", "rev-vdW-DF2 force constants of an adsorbate by finite differences in our DFT code, 3 runs (91 atoms): 963 to 1,103 s each on 16 vCPUs (AMD EPYC, Intel Xeon)."]}